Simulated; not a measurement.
{"formula": "Sc3Fe4P4", "space_group": "Immm", "property": "relaxed structure and formation energy", "method": {"name": "r²SCAN", "program": "dft", "known_error": "On magnetic metals in our tests, it missed measured formation enthalpies by 0.08 eV per atom and volumes by 2% on average. Its competing phases and elements may have used any of our builds. Put on one zero, their energies agreed within 0.13 meV per atom in nine of ten, but about one magnetic run in fifty ended in another state."}, "notes": ["A learned potential took the relaxation's first steps, and DFT finished it. No distortion of lower symmetry was looked for, except any that an order of spins or orbitals brings, so the crystal may be unstable against one.", "The hull is built from a list of measured and predicted phases of these elements, in the same method. Most of those were relaxed by a learned potential and then loosely by DFT, which in a few left the potential's cell as it was.", "In our tests the cohesive energies of 22 transition metals missed by 0.4 eV per atom on average, and a compound carries its elements' errors in proportion.", "The states at the Fermi level are averaged over about 0.1 eV.", "A label such as Sc1 counts that element's sites, in the structure's order.", "Our list of phases has no other structure of this formula, so none was compared.", "r²SCAN puts the magnetic metals Cr, Fe and Co too low in energy beside many of their compounds, so one that has been made can seem unstable, most of all where that element is among its competing phases. In our tests, the formation energies of CoSb, Co₂P, Zr₂Co, HfCo₂, FeGe, FeSi and Cr₃Si lay about 0.1 to 0.2 eV per atom above measured ones, but those of Pt's alloys with Cr or Fe (CrPt₃, FePt, FePt₃ and Fe₃Pt) lay about as far below.", "r²SCAN can give a metal moments that are too large, or that the real one lacks, and can choose the wrong order."], "caution": "Some of these results are doubtful; see the notes after them.", "values": {"formation_energy_eV_per_atom": -0.946, "energy_above_hull_meV_per_atom": 73, "cohesive_energy_eV_per_atom": 4.97, "band_gap_eV": 0.0, "states_at_fermi_level_per_eV_per_atom": 0.57, "unenhanced_sommerfeld_coefficient_mJ_per_K2_per_mol_of_atoms": 1.35, "density_g_per_cm3": 5.21, "volume_Å3_per_atom": 13.97, "magnetic_order": "antiferromagnetic", "kind_of_order_is_decided_in_this_method": true, "net_moment_μB_per_formula_unit": 0.0, "dimensions_of_bonding": 3, "is_polar": false, "nearest_neighbours_Å": {"Fe–P": 2.31, "Sc–P": 2.65}, "neighbours": {"Sc1": "6 P (4 at 2.65 and 2 at 2.82 Å), 8 Fe at 3.18 Å and 2 Sc at 3.54 Å [ScP₆ octahedron, angles 84 to 96°]", "Sc2": "6 P (2 at 2.68 and 4 at 2.72 Å), 6 Fe (4 at 2.85 and 2 at 2.93 Å) and 1 Sc at 2.89 Å [distorted ScP₆ trigonal prism]", "Fe": "4 P (2 at 2.31, 1 at 2.33 and 1 at 2.41 Å), 3 Fe (2 at 2.61 and 1 at 2.76 Å) and 5 Sc (2 at 2.85, 1 at 2.93 and 2 at 3.18 Å) [FeP₄ tetrahedron, angles 100 to 113°]", "P1": "2 Fe at 2.33 Å (150° apart) and 6 Sc (2 at 2.65 and 4 at 2.72 Å)", "P2": "6 Fe (4 at 2.31 and 2 at 2.41 Å) and 3 Sc (2 at 2.68 and 1 at 2.82 Å)"}, "lowest_mixture_of_other_formulas": [{"formula": "ScP", "space_group": "Fm-3m", "share_of_atoms": 0.545, "formation_energy_eV_per_atom": -1.693, "structure_is_from": "the Materials Project"}, {"formula": "Fe3P", "space_group": "I-4", "share_of_atoms": 0.364, "formation_energy_eV_per_atom": -0.264, "structure_is_from": "the Materials Project"}, {"formula": "Fe", "share_of_atoms": 0.091}], "energy_above_that_mixture_meV_per_atom": 73}, "structure": {"cell": {"a": 3.539, "b": 6.92, "c": 12.552}, "sites": [["Sc", "2a", 0, 0, 0], ["Sc", "4j", 0.5, 0, 0.3847], ["Fe", "8l", 0, 0.3006, 0.3209], ["P", "4h", 0, 0.2143, 0.5], ["P", "4i", 0, 0, 0.2243]], "relaxed_in": "r²SCAN", "before_relaxation": {"source": "a calculated one from the Open Quantum Materials Database", "space_group": "Immm", "cell": {"a": 3.657, "b": 6.504, "c": 12.209}, "sites": [["Sc", "2a", 0, 0, 0], ["Sc", "4j", 0.5, 0, 0.378], ["Fe", "8l", 0, 0.3055, 0.3246], ["P", "4h", 0, 0.2048, 0.5], ["P", "4i", 0, 0, 0.2223]]}}, "notes_on_the_results": {"notes": ["Through its 6 P, Sc1 shares edges with 6 Sc and 8 Fe, and corners with 12 Sc (Sc–P–Sc 139 to 147°) and 4 Fe. Through its 6 P, Sc2 shares faces with 3 Sc, edges with 4 Sc and 6 Fe, and corners with 6 Sc (Sc–P–Sc 139 to 147°) and 8 Fe. Through its 4 P, Fe shares edges with 5 Sc and 3 Fe, and corners with 5 Sc and 10 Fe (Fe–P–Fe 100 to 152°).", "The formation energy is relative to hcp Sc (ferromagnetic in r²SCAN, unlike the real metal; the moments lower that metal by about 40 meV per Sc atom), ferromagnetic bcc Fe and black P (measured enthalpies usually start from red P or else from white P, which lies higher).", "Against the structure on which the magnetic orders were first compared, the lowest one's relaxation strains the crystal by up to 1.3%."]}, "run_times": {"relaxation_and_ground_state": ["The learned potential PET-OMat, first guess at the structure, which DFT may not use (11 atoms): 15 s on 4 vCPUs (AMD EPYC).", "r²SCAN single point, 5 runs (11 atoms): from 12 s (288 k-points, light settings) to 24 s (288 k-points, spin-polarised, light settings) on 4 vCPUs (AMD EPYC), summing to 95 s.", "r²SCAN single point, 18 runs (spin-polarised): from 8 s (11 atoms, 288 k-points, light settings) to 37 s (22 atoms, 324 k-points) on 16 vCPUs (AMD EPYC), summing to 5.7 min.", "r²SCAN relaxation, 7 runs (spin-polarised): from 12 s (11 atoms, 288 k-points, 5 steps) to 96 s (11 atoms, 288 k-points, 14 steps) on 16 vCPUs (AMD EPYC), summing to 4.7 min.", "r²SCAN single point with band energies (11 atoms, 648 k-points, bands at 414 k-points, spin-polarised): 32 s on 16 vCPUs (AMD EPYC).", "Together these used 3.0 vCPU-hours."]}}